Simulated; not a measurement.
{"material": "amorphous SiO₂/largely crystalline HfO₂ with an oxide layer of 50% Be and 50% Nb, at 10.9×10¹⁴ cations/cm²", "family": "thinner and thicker dipole layers between amorphous silica and largely crystalline hafnia", "design": {"dopant": "Nb", "codopant": "Be", "share": 50, "cations": 12}, "added_cations_1e14_per_cm2": {"Be": 5.44, "Nb": 5.44}, "method": "Learned potentials made this structure. NEP89 quenched the two films, and PET-MAD relaxed them, and then, with every mass set to 25 u, melted the middle of the stack at 5000 K, held it at 3200 K for 4.5 ps, cooled it to 1400 K in 9 ps and then to 100 K, and relaxed it. r²SCAN at 500 eV (PAW, Γ point, dipole correction) then relaxed it for up to 12 steps, towards 0.12 eV/Å. Atoms tagged 0 stayed where the potentials put them, and those tagged 2 moved as one body. The undoped stacks' and crystalline oxides' values were calculated beforehand in the DFT code, with the same PAW files. A threshold shift is the vacuum step of a blank, which is the same stack with a layer of HfO₂, less this stack's. The blank's layer has as many cations as this one. What HSE06 adds to the blank is taken from a blank with eight. No cell was tested for whether bonds still join the silica to the hafnia.", "check_against_measurements": "At this dose the method failed its check. With La, Al and Y, mean shifts from the blank were 0.37 V off, where predicting no shift gives 0.29, though the three came out in the measured order. From the stack with no layer, which wasn't the check's zero, they were 0.20 V off. The measured values were interpolated or scaled from other doses, and the other elements and quantities are unchecked at this one. No measured shift was compared for Be. No measured shift was compared for Nb.", "limits": "There is no silicon channel, gate metal or fixed charge, and the layer was put at the interface by hand. The potentials have no explicit long-range electrostatics. PET-MAD's energies favour large dipoles more than r²SCAN's do, so it probably exaggerates differences between layers. The slab's free faces can set its gap. The melt's height is fixed by an assumed volume for each oxide, which the added thickness mostly repeats.", "note": "This is one small glass. Its step scatters from glass to glass by 0.6 to 1.2 V, depending on the layer, so only the mean of many is a prediction. A state's shares are as the DFT code divides it among the atoms, and another division would give other shares.", "zero_of_the_shifts": "The blank only adds HfO₂ to HfO₂, which should shift nothing, yet its vacuum step lies 0.41 ± 0.05 V from that of the stack with no layer, for an unknown cause. So the zero of these shifts is unsure by about that much, and those from the blank were mostly more negative than the measured ones. This layer's mean shift is negative from the blank and positive from the stack with no layer, so the calculation doesn't show which way it moves a threshold.", "threshold_shift_of_all_cells_V": {"mean": -0.128, "standard_error": 0.07, "cells": 126, "mean_from_the_stack_with_no_layer": 0.292}, "r2SCAN": {"vacuum_step_hafnia_less_silica_eV": 0.115, "slab_gap_eV": 3.338, "highest_filled_state_shares": {"O": 0.95, "Si": 0.0, "Hf": 0.01, "Nb": 0.02, "Be": 0.02}, "lowest_empty_state_shares": {"O": 0.62, "Si": 0.38, "Hf": 0.0, "Nb": 0.0, "Be": 0.0}, "threshold_shift_V": -2.046, "largest_force_left_eV_per_angstrom": 0.091, "dopants": {"Be": {"effective_coordination_number": 3.25, "oxygen_bond_angstrom": 1.573, "share_of_its_oxygens_on_Si": 0.24, "share_of_its_oxygens_on_Hf": 0.35}, "Nb": {"effective_coordination_number": 4.58, "oxygen_bond_angstrom": 1.913, "share_of_its_oxygens_on_Si": 0.19, "share_of_its_oxygens_on_Hf": 0.56}}, "Si_O_Si_bridges": 43, "oxygens_on_one_Si": 9, "O_O_bonds": 0}, "structure_from_the_learned_potentials": {"cell_angstrom": [10.5, 10.5, 30.0], "elements": "O O O Si O Si O Si O O O Si Si O Si O Si O O Si O O O Si Si O O O Si Si O Si O Si O Si O Si O Si O O Si O Si O O O O Si O O O O O O O O O O Si O Si O Si O O O O O Si O O O O O Hf O Hf Hf Hf Hf O O O O Hf O O Hf O O Hf O O Hf O O Hf O O O Hf O O O O Hf O Hf Hf O O O Hf O Hf O Hf O Hf O O Hf O O O O O O O O O O Hf Hf O Hf O Hf O O Hf O O Nb O O Nb O O O Nb Be Nb Be O Nb Nb O Be O O O O O Be O O O O O O O O Be Be", "tags": "000101100101110000010110110111000110101010011011010010101100001101010001111121112211212122222212221121112121221222111212111222212112112122122112111111111111111111111111111111111", "positions_angstrom": [[5.747, 2.725, 7.778], [1.735, 3.892, 5.81], [0.318, 4.396, 7.956], [6.147, 3.124, 9.352], [6.294, 5.914, 7.638], [4.457, 4.21, 11.634], [0.485, 5.236, 12.546], [0.259, 4.372, 6.329], [9.318, 0.576, 5.548], [5.476, 9.276, 14.223], [5.131, 6.697, 5.542], [2.281, 7.606, 14.957], [0.031, 5.395, 9.154], [2.096, 4.256, 14.364], [8.843, 1.992, 6.208], [10.344, 5.91, 5.925], [7.461, 5.685, 8.74], [9.013, 8.357, 6.188], [1.593, 8.544, 7.912], [6.789, 8.88, 11.108], [6.5, 4.325, 5.587], [5.666, 8.77, 9.915], [1.002, 1.401, 13.813], [5.953, 2.95, 6.189], [1.445, 8.252, 9.507], [6.811, 7.626, 12.175], [3.918, 0.04, 8.775], [9.856, 4.627, 10.326], [9.707, 4.474, 11.99], [4.251, 8.935, 9.15], [9.634, 3.344, 5.718], [9.035, 6.769, 6.39], [1.346, 0.962, 8.58], [2.024, 5.246, 13.133], [4.29, 2.887, 12.485], [6.416, 5.857, 6.009], [0.432, 9.077, 10.459], [2.049, 9.017, 6.429], [6.375, 10.212, 11.892], [10.226, 0.905, 8.611], [7.272, 6.402, 10.138], [4.352, 7.884, 7.881], [3.193, 3.701, 6.538], [0.868, 6.684, 9.455], [7.007, 6.062, 11.74], [0.735, 9.336, 5.572], [2.967, 8.403, 10.046], [5.698, 5.216, 12.09], [9.304, 1.963, 7.777], [9.654, 10.001, 10.969], [8.743, 6.346, 7.962], [9.842, 10.011, 7.884], [6.516, 1.975, 10.392], [4.4, 3.028, 5.624], [9.727, 2.895, 12.343], [3.531, 5.275, 7.019], [4.884, 3.959, 10.03], [3.038, 5.013, 11.842], [7.236, 1.981, 5.873], [2.794, 10.474, 6.537], [9.833, 9.723, 6.284], [7.792, 6.409, 5.434], [9.972, 1.542, 13.266], [9.679, 0.116, 12.468], [3.943, 6.858, 6.645], [9.713, 0.878, 10.11], [7.516, 4.09, 9.057], [2.273, 9.207, 14.714], [2.828, 7.73, 5.831], [3.059, 2.506, 7.66], [2.815, 0.906, 7.889], [8.335, 9.12, 10.618], [3.87, 8.457, 19.035], [2.299, 2.756, 20.829], [7.391, 2.859, 19.089], [6.354, 1.854, 16.389], [0.486, 5.665, 24.135], [0.094, 5.512, 18.477], [9.15, 3.993, 19.157], [0.51, 1.442, 20.428], [2.237, 8.33, 23.03], [7.484, 5.666, 24.135], [9.011, 3.269, 17.138], [6.078, 1.452, 13.344], [7.486, 6.918, 22.552], [7.437, 8.103, 19.073], [9.235, 8.329, 23.033], [5.649, 2.876, 20.884], [7.483, 4.194, 22.748], [5.732, 3.078, 23.037], [0.484, 9.444, 22.748], [9.233, 4.518, 24.562], [7.486, 0.414, 24.141], [7.483, 1.667, 22.56], [8.636, 6.15, 16.502], [0.485, 0.413, 24.142], [5.74, 9.766, 24.563], [2.235, 4.516, 24.565], [2.162, 4.053, 18.909], [2.417, 0.273, 20.263], [7.488, 9.447, 22.744], [5.666, 8.115, 20.868], [7.522, 6.692, 20.478], [3.899, 1.141, 14.845], [5.73, 1.71, 24.514], [9.337, 8.07, 20.833], [2.233, 6.958, 24.503], [0.522, 6.664, 20.454], [5.735, 6.961, 24.505], [3.984, 5.666, 24.133], [5.857, 4.254, 19.22], [3.981, 4.192, 22.745], [9.233, 9.765, 24.566], [9.236, 1.708, 24.514], [4.377, 1.78, 16.7], [9.444, 8.653, 17.324], [5.779, 9.453, 19.116], [2.232, 1.706, 24.516], [9.101, 9.417, 19.282], [5.732, 4.52, 24.559], [4.075, 1.573, 20.315], [5.686, 5.619, 20.687], [4.56, 0.648, 18.464], [2.233, 3.075, 23.04], [0.484, 6.917, 22.55], [3.985, 6.918, 22.55], [2.237, 9.764, 24.561], [7.597, 5.341, 19.016], [9.237, 6.959, 24.507], [9.208, 0.334, 20.777], [2.195, 8.011, 20.937], [0.485, 1.666, 22.558], [9.36, 5.516, 20.705], [7.492, 4.281, 15.033], [9.233, 3.078, 23.039], [3.978, 6.901, 20.403], [3.982, 1.667, 22.558], [5.738, 8.33, 23.031], [5.795, 9.152, 17.068], [3.987, 0.413, 24.141], [3.989, 9.446, 22.747], [9.265, 2.805, 20.866], [7.46, 1.428, 20.476], [0.485, 4.193, 22.748], [0.871, 7.184, 15.763], [4.368, 5.461, 16.654], [2.265, 6.814, 13.554], [4.293, 5.759, 18.566], [10.157, 6.875, 17.132], [4.004, 3.082, 18.742], [2.429, 4.756, 17.045], [0.362, 10.455, 18.979], [6.405, 8.432, 15.529], [4.64, 1.96, 13.648], [7.922, 2.71, 15.781], [5.99, 10.428, 13.39], [0.057, 10.454, 15.821], [2.115, 9.403, 18.889], [1.745, 0.49, 15.35], [7.536, 0.112, 18.871], [6.308, 1.327, 11.758], [8.116, 9.075, 15.214], [2.209, 2.125, 16.411], [8.329, 5.282, 12.289], [6.05, 6.524, 15.656], [8.92, 1.694, 14.485], [2.492, 3.692, 15.74], [6.094, 4.672, 17.175], [0.821, 7.881, 18.777], [4.205, 3.72, 15.833], [2.383, 10.032, 17.232], [5.706, 0.311, 20.693], [0.513, 2.913, 18.995], [2.236, 5.521, 20.266], [3.503, 7.028, 15.869], [7.164, 5.426, 16.108], [9.36, 9.502, 15.993]]}, "structure_after_r2SCAN": {"cell_angstrom": [10.5, 10.5, 30.0], "elements": "O O O Si O Si O Si O O O Si Si O Si O Si O O Si O O O Si Si O O O Si Si O Si O Si O Si O Si O Si O O Si O Si O O O O Si O O O O O O O O O O Si O Si O Si O O O O O Si O O O O O Hf O Hf Hf Hf Hf O O O O Hf O O Hf O O Hf O O Hf O O Hf O O O Hf O O O O Hf O Hf Hf O O O Hf O Hf O Hf O Hf O O Hf O O O O O O O O O O Hf Hf O Hf O Hf O O Hf O O Nb O O Nb O O O Nb Be Nb Be O Nb Nb O Be O O O O O Be O O O O O O O O Be Be", "tags": "000101100101110000010110110111000110101010011011010010101100001101010001111121112211212122222212221121112121221222111212111222212112112122122112111111111111111111111111111111111", "positions_angstrom": [[5.747, 2.725, 7.778], [1.735, 3.892, 5.81], [0.318, 4.396, 7.956], [6.141, 3.166, 9.319], [6.294, 5.914, 7.638], [4.456, 4.341, 11.538], [0.524, 5.443, 12.408], [0.259, 4.372, 6.329], [9.318, 0.576, 5.548], [5.554, 9.516, 14.132], [5.131, 6.697, 5.542], [2.479, 7.9, 14.685], [0.028, 5.447, 9.115], [2.194, 4.569, 14.208], [8.843, 1.992, 6.208], [10.344, 5.91, 5.925], [7.461, 5.685, 8.74], [9.013, 8.357, 6.188], [1.593, 8.544, 7.912], [6.836, 8.953, 11.09], [6.5, 4.325, 5.587], [5.714, 8.828, 9.887], [1.168, 1.663, 13.607], [5.953, 2.95, 6.189], [1.48, 8.269, 9.516], [6.801, 7.705, 12.152], [3.918, 0.04, 8.775], [9.802, 4.725, 10.273], [9.743, 4.622, 11.941], [4.279, 8.945, 9.148], [9.634, 3.344, 5.718], [9.035, 6.769, 6.39], [1.346, 0.962, 8.58], [2.082, 5.509, 12.954], [4.247, 3.031, 12.385], [6.416, 5.857, 6.009], [0.484, 9.12, 10.459], [2.049, 9.017, 6.429], [6.463, 10.316, 11.828], [10.226, 0.905, 8.611], [7.262, 6.447, 10.107], [4.352, 7.884, 7.881], [3.193, 3.701, 6.538], [0.905, 6.705, 9.43], [7.021, 6.147, 11.722], [0.735, 9.336, 5.572], [3.005, 8.403, 10.042], [5.72, 5.285, 12.042], [9.304, 1.963, 7.777], [9.715, 10.047, 11.002], [8.743, 6.346, 7.962], [9.842, 10.011, 7.884], [6.53, 1.988, 10.29], [4.4, 3.028, 5.624], [9.798, 3.042, 12.246], [3.531, 5.275, 7.019], [4.907, 4.046, 9.953], [3.064, 5.195, 11.651], [7.236, 1.981, 5.873], [2.794, 10.474, 6.537], [9.833, 9.723, 6.284], [7.792, 6.409, 5.434], [10.104, 1.713, 13.187], [9.788, 0.241, 12.46], [3.943, 6.858, 6.645], [9.707, 0.894, 10.098], [7.516, 4.09, 9.057], [2.482, 9.5, 14.466], [2.828, 7.73, 5.831], [3.059, 2.506, 7.66], [2.815, 0.906, 7.889], [8.408, 9.138, 10.661], [4.138, 8.865, 18.805], [2.583, 3.216, 20.591], [7.655, 3.288, 18.868], [6.516, 2.192, 16.207], [0.767, 6.129, 23.896], [0.355, 5.943, 18.253], [9.414, 4.418, 18.925], [0.78, 1.876, 20.196], [2.518, 8.794, 22.792], [7.766, 6.13, 23.896], [9.256, 3.627, 16.931], [6.182, 1.662, 13.175], [7.767, 7.382, 22.313], [7.725, 8.534, 18.888], [9.516, 8.793, 22.795], [5.91, 3.328, 20.643], [7.764, 4.658, 22.509], [6.013, 3.542, 22.798], [0.765, 9.908, 22.509], [9.515, 4.982, 24.324], [7.768, 0.878, 23.902], [7.764, 2.132, 22.321], [8.877, 6.485, 16.234], [0.766, 0.877, 23.903], [6.021, 10.23, 24.324], [2.516, 4.98, 24.326], [2.441, 4.48, 18.73], [2.671, 0.719, 20.048], [7.769, 9.911, 22.505], [5.927, 8.56, 20.637], [7.796, 7.108, 20.251], [4.079, 1.368, 14.707], [6.011, 2.174, 24.275], [9.638, 8.526, 20.6], [2.514, 7.422, 24.264], [0.786, 7.126, 20.224], [6.016, 7.425, 24.266], [4.265, 6.13, 23.894], [6.121, 4.675, 18.987], [4.263, 4.657, 22.506], [9.514, 10.229, 24.327], [9.518, 2.172, 24.275], [4.553, 2.112, 16.541], [9.639, 9.011, 17.096], [6.054, 9.868, 18.926], [2.513, 2.17, 24.277], [9.378, 9.858, 19.049], [6.013, 4.984, 24.32], [4.348, 1.999, 20.11], [5.945, 6.067, 20.436], [4.792, 1.013, 18.285], [2.514, 3.54, 22.801], [0.766, 7.381, 22.311], [4.266, 7.382, 22.311], [2.518, 10.228, 24.322], [7.851, 5.766, 18.769], [9.518, 7.423, 24.268], [9.486, 0.778, 20.54], [2.46, 8.486, 20.683], [0.766, 2.13, 22.319], [9.625, 5.962, 20.468], [7.73, 4.571, 14.803], [9.514, 3.542, 22.8], [4.245, 7.326, 20.166], [4.263, 2.131, 22.319], [6.019, 8.794, 22.792], [6.1, 9.448, 16.903], [4.268, 0.877, 23.902], [4.271, 9.91, 22.508], [9.536, 3.252, 20.632], [7.733, 1.861, 20.25], [0.766, 4.657, 22.509], [1.097, 7.511, 15.533], [4.589, 5.765, 16.4], [2.352, 7.094, 13.282], [4.526, 6.146, 18.309], [10.371, 7.247, 16.894], [4.26, 3.463, 18.496], [2.668, 5.09, 16.831], [0.64, 10.894, 18.744], [6.636, 8.722, 15.346], [4.752, 2.165, 13.518], [8.11, 3.034, 15.644], [6.077, 10.644, 13.309], [0.284, 10.722, 15.61], [2.386, 9.82, 18.687], [1.966, 0.783, 15.158], [7.802, 0.541, 18.648], [6.416, 1.404, 11.655], [8.32, 9.403, 14.945], [2.386, 2.455, 16.172], [8.368, 5.424, 12.255], [6.295, 6.828, 15.417], [9.07, 1.904, 14.415], [2.672, 4.003, 15.553], [6.328, 4.988, 16.922], [1.08, 8.328, 18.528], [4.398, 4.033, 15.579], [2.666, 10.424, 17.002], [5.986, 0.754, 20.492], [0.787, 3.346, 18.772], [2.505, 5.984, 20.05], [3.738, 7.297, 15.529], [7.414, 5.748, 15.861], [9.555, 9.818, 15.748]]}, "run_times": ["melt and quench of 2 cells with the learned potential PET-MAD, 64 runs (177 atoms): 2,100 to 5,420 s each on 4 vCPUs (AMD EPYC, Intel Xeon).", "r²SCAN relaxation, 127 runs (177 atoms): 115 to 738 s each on 16 vCPUs (AMD EPYC, Intel Xeon).", "HSE06 single point, 4 runs (177 atoms): 435 to 541 s each on 16 vCPUs (AMD EPYC)."]}